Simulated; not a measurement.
{"formula": "K2UWO6", "space_group": "I4/mmm", "property": "effective masses", "method": {"name": "r²SCAN+U without spin–orbit coupling or phonons, as the bare bands' conductivity masses, averaged over each edge's carriers at 300 K", "program": "The DFT code and BoltzTraP2 26.3.1"}, "notes": ["A carrier's mass is the harmonic mean over directions.", "The distance to the next band is the least at one k-point, among the states within 0.1 eV of the edge.", "The masses are averaged over magnetic domains.", "The moments are held in their order, which a real crystal may have lost at 300 K. Another order, even of nearly the same energy, can halve or double a heavy mass.", "Values are capped at 50 mₑ. A heavier mass is only rough, and the interpolation's noise can make it far too light.", "These masses can depend strongly on the U, and with the same U two codes differed by a quarter in one of our tests. Real carriers in such a crystal may hop as small polarons, which are left out.", "In reality an actinide's 5f bands are much changed by spin–orbit coupling and by correlation, which are left out, so the figures for any edge that is made of them are only a rough guide.", "The remaining notes are on the crystal's structure and ground state.", "The ground state's moments on uranium are the spins alone, without the orbital moments that spin–orbit coupling brings. The real moments on uranium, and their order, may be quite different, or they may vanish.", "An order of f orbitals can distort a crystal far more here than it really does.", "The gap in r²SCAN+U may be too narrow, but a U on Mo or W can also open a gap in a crystal that is really a metal.", "The magnetic orders were compared without spin–orbit coupling, which is strong on W, and can change which is lowest.", "r²SCAN+U can choose the wrong magnetic order, or give one to a crystal that really has none."], "caution": "Some of these results are doubtful; see the notes after them.", "values": {"electron_mass_mₑ": 2.6, "electron_masses_by_direction_mₑ": {"in the ab plane": 3.8, "along c": 1.6}, "electron_density_of_states_mass_mₑ": 6.5, "effective_density_of_conduction_states_at_300_K_per_cm3": 4.2e+20, "distance_to_the_next_conduction_band_of_its_spin_eV": 0.0, "hole_mass_mₑ": 4.9, "hole_masses_by_direction_mₑ": {"in the ab plane": 3.2, "along c": "over 50"}, "hole_density_of_states_mass_mₑ": 12, "effective_density_of_valence_states_at_300_K_per_cm3": 1.1e+21, "distance_to_the_next_valence_band_of_its_spin_eV": 0.75}, "structure": {"cell": {"a": 5.852, "c": 8.306}, "sites": [["K", "4d", 0, 0.5, 0.25], ["U", "2a", 0, 0, 0], ["W", "2b", 0, 0, 0.5], ["O", "4e", 0, 0, 0.2717], ["O", "8h", 0.2554, 0.2554, 0]], "relaxed_in": "r²SCAN+U (U = 1 eV on uranium and 3 eV on W)", "starting_structure": "a calculated one from the Alexandria database"}, "ground_state": {"method": "r²SCAN+U", "program": "dft", "energy_above_hull_meV_per_atom": 42, "magnetic_order": "antiferromagnetic"}, "notes_on_the_results": {"notes": ["Holes: 3.24 mₑ in the ab plane and 4000 along c, with a harmonic mean of 4.86. Their density-of-states mass, with all bands and valleys, is 12.1 mₑ. At the edge's own wavevector, the next band of its spin lies 0.86 eV lower. Among the states within 0.1 eV of the edge, that vertical distance falls to about 0.75 eV.", "HSE06 puts a band edge in another valley, so the masses may differ from these.", "The magnetic cell is twice as large as the crystal's primitive cell. That folds the bands, so the next band can be the same one, brought from another wavevector."], "on_the_method": {"known_error": "We have no test on magnets or on bands as narrow as its holes', whose masses depend strongly on the functional and the U, and whose real carriers often hop as small polarons."}}, "run_times": {"this_property": ["r²SCAN+U single point with band energies, 7 runs (20 atoms, 216 k-points, spin-polarised): from 20 s (bands at 1 k-point) to 2.0 min (bands at 320 k-points) on 16 vCPUs, summing to 7.0 min.", "BoltzTraP2, band interpolation and Boltzmann transport (20 atoms, 12 bands, 587 irreducible k-points): 22 s on 4 vCPUs (AMD EPYC).", "Together these used 1.9 vCPU-hours."]}}